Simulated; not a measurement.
{"material": "amorphous Ge₃₅As₃₀Se₃₅", "nominal_atomic_percent": {"As": 30.0, "Ge": 35.0, "Se": 35.0}, "how_its_cells_were_made": "A learned potential (a NEP) cooled 6 melts of about 100 atoms (starting temperature 1200 K) at 0.7 K/ps, under 0.3 GPa, and another, PET-MAD, annealed them. VASP, in r²SCAN+rVV10 without spin, then relaxed each glass's atoms and volume at 0 K. The melts were cooled under a load, which was chosen to bring six trial glasses near their measured densities. So fast a quench leaves more disorder than a real glass has, and the composition may really crystallise or unmix.", "cell": "Number 4 of 6. One cell's values scatter about the glass's.", "atoms_in_the_cell": {"As": 30, "Ge": 35, "Se": 35}, "structure": {"method": "A learned potential's quench, last relaxed in r²SCAN+rVV10 by our DFT code.", "cubic_cell_side_angstrom": 13.883, "positions_angstrom": {"As": [[0.59, 4.34, 9.65], [0.21, 7.66, 8.29], [3.89, 5.49, 1.83], [12.29, 5.3, 6.27], [4.0, 11.61, 4.44], [7.27, 9.08, 11.01], [4.32, 8.15, 4.71], [10.87, 12.7, 11.29], [12.29, 3.25, 9.33], [2.47, 0.68, 2.27], [8.0, 7.91, 4.2], [11.52, 5.48, 2.25], [6.92, 5.38, 10.68], [6.0, 4.92, 0.67], [12.86, 6.92, 10.32], [7.57, 10.34, 4.6], [6.08, 0.07, 3.23], [10.19, 6.81, 12.87], [2.67, 12.14, 2.43], [11.19, 5.53, 9.16], [12.37, 3.43, 1.07], [10.84, 0.05, 7.32], [0.73, 5.35, 7.36], [5.47, 9.93, 3.39], [0.13, 2.99, 2.87], [13.07, 9.64, 12.87], [7.6, 1.41, 4.64], [9.91, 8.93, 1.54], [4.74, 1.47, 1.7], [8.49, 10.34, 12.7]], "Ge": [[8.89, 11.04, 2.57], [12.35, 9.47, 1.33], [7.79, 13.55, 8.43], [2.23, 4.93, 0.02], [2.57, 0.96, 4.68], [12.56, 11.78, 2.26], [2.81, 1.99, 11.52], [6.17, 4.36, 6.77], [0.6, 12.09, 3.77], [2.99, 10.51, 8.03], [11.3, 8.57, 11.38], [6.43, 3.57, 4.44], [10.37, 4.85, 11.37], [7.44, 12.84, 1.48], [4.83, 8.33, 10.62], [5.57, 7.85, 6.81], [5.23, 4.62, 12.25], [0.4, 7.78, 1.83], [2.77, 9.88, 5.64], [1.53, 10.07, 10.08], [6.38, 0.74, 6.69], [9.85, 10.51, 10.58], [4.33, 3.44, 3.15], [12.94, 12.06, 12.38], [10.16, 3.83, 3.43], [7.83, 7.08, 12.22], [1.0, 12.47, 10.83], [8.03, 7.41, 6.62], [7.36, 12.42, 12.38], [4.28, 13.54, 5.95], [13.25, 5.04, 3.96], [10.87, 9.84, 6.7], [12.28, 1.27, 3.66], [11.98, 12.77, 9.15], [1.65, 8.4, 12.62]], "Se": [[5.6, 12.09, 0.13], [0.07, 0.19, 9.33], [0.53, 10.01, 4.87], [9.16, 8.77, 8.18], [2.84, 3.27, 5.06], [0.09, 6.08, 0.1], [10.34, 8.09, 3.79], [10.65, 12.35, 3.57], [1.16, 6.62, 3.74], [2.31, 8.95, 1.08], [9.4, 1.39, 8.75], [3.48, 10.12, 11.71], [5.13, 2.27, 11.88], [13.14, 13.32, 0.54], [11.88, 3.04, 11.72], [8.36, 5.15, 7.29], [6.35, 12.86, 10.21], [0.46, 0.03, 5.39], [3.25, 12.88, 7.98], [9.2, 12.19, 7.01], [4.49, 5.87, 7.58], [2.31, 2.69, 9.28], [3.19, 5.81, 11.89], [5.3, 9.71, 8.37], [11.02, 2.7, 5.36], [10.36, 2.09, 1.82], [12.58, 10.59, 8.37], [12.56, 7.78, 6.39], [8.06, 4.91, 3.37], [8.57, 0.18, 13.63], [1.54, 2.7, 13.42], [2.86, 13.53, 11.91], [6.56, 7.23, 0.38], [8.36, 3.58, 11.35], [5.65, 2.49, 8.11]]}}, "density": {"method": "The volume that VASP's r²SCAN+rVV10 gave after the learned potential's quench.", "known_error": "It was about 4% under the measured density in 32 chalcogenide glasses and films.", "g_per_cm3": 4.69}, "thermal_conductivity": {"method": "Calculated by the harmonic theory of Allen and Feldman, in r²SCAN+rVV10 without spin, by our plane-wave PAW DFT code. That relaxed the cell's atoms again at its volume, to 0.003 eV/Å, and found its force constants by perturbation theory, at 300 eV and Γ. They were interpolated to 4×4×4 wavevectors, with the long-ranged forces of the Born charges. A mode's diffusivity sums its couplings to the others by the heat flux, and we gave that sum's delta function a Gaussian's standard deviation of 0.46 meV, which is four spacings of the lower half of the modes. The modes have Bose–Einstein statistics, and the structure is frozen at every temperature. Anharmonicity, the long free paths of sound waves, any electrons' heat and a film's interfaces are left out.", "known_error": "It usually reads low, and it failed its check on changes. For about 35 chalcogenide glasses and films at room temperature, it gave a median of about 0.75 of the measured value, and 0.6 to 1.15 for eight in ten. Most bulk selenides read about 0.7, as did Ge₂Sb₂Te₅, the best-measured film, while one laboratory's films and two Te-rich glasses mostly read high. It followed the changes among bulk Ge–Ga–Se glasses, but among like tellurides it did worse than assuming none. Other temperatures are unchecked, and many such glasses soften or crystallise below 600 K.", "at_300_k_w_per_m_k": 0.183, "along_x_y_and_z_at_300_k_w_per_m_k": [0.192, 0.183, 0.173], "by_temperature_w_per_m_k": {"100 K": 0.162, "150 K": 0.174, "200 K": 0.179, "250 K": 0.182, "300 K": 0.183, "400 K": 0.185, "500 K": 0.185, "600 K": 0.186}}, "dielectric_response": {"method": "Perturbation theory in r²SCAN+rVV10 by our DFT code, on one shifted k-point, with the ions' part from the harmonic modes at Γ. One soft mode can dominate that part in a cell.", "known_error": "These weren't checked against measurements, and defect levels in a quenched cell's gap can inflate them. In 99 chalcogenide cells the electronic constant was a median 6% above that of a method in VASP, and the static one 9%. In this cell, the program warned that the k-points may be too few for this response.", "electronic_dielectric_constant": 11.2, "static_dielectric_constant": 15.7, "mean_born_charges_e": {"As": -0.15, "Ge": 1.78, "Se": -1.65}}, "run_times": ["r²SCAN+rVV10 relaxation, perturbation theory with a field and Allen–Feldman sums in our DFT code (100 atoms): 911 s on 16 vCPUs (AMD EPYC)."]}